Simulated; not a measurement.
{"material": "amorphous SiO₂/largely crystalline HfO₂ with an oxide layer of 75% Ti and 25% Mg", "family": "dipole layers between amorphous silica and largely crystalline hafnia", "design": {"dopant": "Mg", "codopant": "Ti", "share": 75}, "added_cations_1e14_per_cm2": {"Mg": 1.81, "Ti": 5.44}, "method": "Learned potentials made this structure. NEP89 quenched the two films, and PET-MAD relaxed them, and then, with every mass set to 25 u, melted the middle of the stack at 5000 K, held it at 3200 K for 4.5 ps, cooled it to 1400 K in 9 ps and then to 100 K, and relaxed it. r²SCAN at 500 eV (PAW, Γ point, dipole correction) then relaxed it for up to 12 steps, towards 0.12 eV/Å. Atoms tagged 0 stayed where the potentials put them, and those tagged 2 moved as one body. The undoped stacks' and crystalline oxides' values were calculated beforehand in the DFT code, with the same PAW files. A threshold shift is the vacuum step of a blank, which is the same stack with a layer of HfO₂, less this stack's.", "check_against_measurements": "This method missed its check: for six elements, differences between mean shifts were 0.32 V off, where 0.25 was allowed and predicting no change gives 0.44. That supports a large change's direction, and not its size. The other quantities are unchecked. Measured with Ti alone, in other stacks: about +0.25 V for 1 nm of its oxide (Maeng et al., Applied Physics Letters 96, 082905, 2010).", "limits": "There is no silicon channel, gate metal or fixed charge, and the layer was put at the interface by hand. The potentials have no explicit long-range electrostatics. PET-MAD's energies favour large dipoles more than r²SCAN's do, so it probably exaggerates differences between layers. The slab's free faces can set its gap. The melt's height is fixed by an assumed volume for each oxide, which the added thickness mostly repeats.", "note": "This is one small glass. Its step scatters from glass to glass by 0.6 to 1.2 V, depending on the layer, so only the mean of many is a prediction. A state's shares are as the DFT code divides it among the atoms, and another division would give other shares.", "zero_of_the_shifts": "The blank only adds HfO₂ to HfO₂, which should shift nothing, yet its vacuum step lies 0.26 ± 0.05 V from that of the stack with no layer, for an unknown cause. So the zero of these shifts is unsure by about that much, and those from the blank were mostly more negative than the measured ones. This layer's mean shift is negative from the blank and positive from the stack with no layer, so the calculation doesn't show which way it moves a threshold.", "threshold_shift_of_all_cells_V": {"mean": -0.209, "standard_error": 0.064, "cells": 125, "mean_from_the_stack_with_no_layer": 0.057}, "r2SCAN": {"vacuum_step_hafnia_less_silica_eV": -1.327, "slab_gap_eV": 3.232, "highest_filled_state_shares": {"O": 0.95, "Si": 0.0, "Hf": 0.04, "Ti": 0.0, "Mg": 0.0}, "lowest_empty_state_shares": {"O": 0.21, "Si": 0.0, "Hf": 0.02, "Ti": 0.76, "Mg": 0.0}, "threshold_shift_V": -0.676, "largest_force_left_eV_per_angstrom": 0.47, "dopants": {"Mg": {"effective_coordination_number": 4.26, "oxygen_bond_angstrom": 2.004, "share_of_its_oxygens_on_Si": 0.0, "share_of_its_oxygens_on_Hf": 1.0}, "Ti": {"effective_coordination_number": 4.71, "oxygen_bond_angstrom": 1.888, "share_of_its_oxygens_on_Si": 0.21, "share_of_its_oxygens_on_Hf": 0.79}}, "Si_O_Si_bridges": 43, "oxygens_on_one_Si": 10, "O_O_bonds": 0}, "structure_from_the_learned_potentials": {"cell_angstrom": [10.5, 10.5, 30.0], "elements": "O O Si O Si Si Si O O O O Si O O O O O O O Si O Si O Si O Si Si O O Si O Si O O O O O Si O O Si O Si Si O O Si O O O O Si Si O O O Si O Si O O O O O O O O Si O Si Si O Hf O O Hf O Hf O O Hf O Hf O O O O O Hf Hf O O Hf O O O O Hf O O Hf O O O O O O O Hf Hf O O O O Hf O Hf O Hf Hf O O Hf Hf Hf O O Hf O O Hf O Hf O O O O Hf O Hf O O O O O O Ti O O O Mg O Ti O Ti O Ti O O O Ti Ti Mg O O O", "tags": "0111000110110110100101010110110110111100010001011111101100011000100111012211111112222121122112112121121111221221212222211222112122222111221121211111111111111111111111", "positions_angstrom": [[1.367, 3.552, 9.495], [1.298, 6.626, 13.03], [6.736, 5.07, 10.036], [5.315, 1.83, 13.927], [2.68, 0.043, 7.7], [1.785, 3.06, 7.999], [7.221, 2.867, 6.384], [3.81, 5.34, 14.92], [9.038, 10.385, 11.298], [1.906, 1.447, 7.932], [6.947, 8.759, 11.763], [4.657, 6.715, 11.847], [5.672, 4.278, 9.087], [1.173, 10.495, 17.021], [5.356, 7.312, 13.19], [3.459, 10.0, 9.046], [2.022, 0.915, 14.128], [0.466, 3.497, 7.074], [2.461, 7.602, 9.026], [1.558, 3.867, 15.682], [6.526, 1.433, 5.983], [2.145, 5.252, 12.931], [8.234, 2.994, 7.736], [7.451, 10.106, 11.014], [9.153, 5.465, 7.006], [6.362, 8.55, 13.256], [7.895, 3.58, 14.751], [6.089, 9.77, 7.217], [6.401, 0.752, 11.594], [5.229, 0.712, 12.754], [8.081, 5.749, 9.325], [10.397, 9.454, 11.28], [1.702, 1.938, 11.61], [5.876, 3.805, 6.597], [9.867, 9.338, 15.183], [9.918, 8.039, 11.877], [5.805, 6.1, 10.884], [0.961, 3.216, 10.992], [10.291, 7.312, 8.319], [7.688, 7.738, 7.795], [4.943, 3.433, 7.908], [8.784, 4.29, 15.894], [8.811, 6.591, 8.127], [9.366, 3.856, 6.854], [3.839, 0.305, 6.553], [3.902, 7.998, 11.131], [5.399, 0.698, 6.949], [1.483, 4.536, 11.674], [9.464, 5.515, 11.957], [3.108, 8.12, 15.551], [0.92, 8.007, 17.375], [10.207, 6.712, 12.737], [8.821, 4.031, 11.859], [5.242, 8.067, 9.007], [7.404, 4.041, 11.094], [9.858, 3.054, 11.099], [3.756, 8.474, 9.578], [8.5, 3.417, 5.465], [6.584, 8.789, 8.384], [3.74, 0.487, 12.166], [3.631, 5.584, 12.36], [1.533, 9.385, 7.404], [3.312, 3.668, 7.697], [7.314, 9.8, 9.433], [6.422, 10.06, 16.522], [0.505, 9.265, 9.797], [5.182, 1.82, 8.139], [8.936, 8.041, 14.966], [8.629, 3.437, 13.34], [2.151, 0.701, 12.522], [1.046, 8.33, 8.583], [1.131, 10.006, 12.167], [8.471, 9.724, 23.001], [4.973, 0.659, 24.528], [5.443, 1.972, 16.691], [9.188, 2.841, 17.188], [4.878, 6.936, 20.458], [1.567, 6.06, 18.365], [8.248, 9.581, 20.912], [5.01, 9.496, 20.946], [10.372, 3.065, 20.449], [10.218, 5.591, 22.72], [1.466, 4.472, 23.005], [3.221, 0.336, 22.716], [3.219, 5.583, 22.71], [5.639, 9.945, 13.75], [10.221, 0.341, 22.709], [3.988, 1.732, 19.231], [8.441, 5.546, 19.211], [6.72, 7.059, 24.102], [1.468, 0.658, 24.529], [8.559, 7.703, 16.522], [4.903, 0.345, 18.177], [1.466, 3.1, 24.479], [6.816, 6.633, 18.635], [10.053, 3.956, 18.642], [4.965, 3.101, 24.483], [4.836, 3.817, 15.736], [3.218, 3.057, 22.523], [8.072, 9.106, 18.424], [6.886, 2.83, 20.245], [8.468, 5.911, 24.535], [10.122, 6.548, 18.923], [1.387, 4.286, 20.966], [6.633, 0.994, 19.291], [1.399, 1.948, 19.929], [10.219, 8.314, 22.522], [6.719, 8.312, 22.518], [6.582, 8.102, 20.35], [10.22, 7.061, 24.107], [4.97, 5.91, 24.524], [1.682, 7.099, 20.192], [10.221, 3.065, 22.522], [8.422, 4.29, 20.847], [3.22, 7.056, 24.098], [3.22, 8.309, 22.514], [10.221, 1.808, 24.103], [6.721, 0.34, 22.711], [6.721, 1.806, 24.107], [3.114, 3.19, 20.271], [1.58, 9.466, 20.971], [8.471, 0.658, 24.529], [1.47, 9.723, 23.0], [3.22, 1.806, 24.107], [10.346, 8.044, 20.437], [5.136, 3.943, 20.584], [8.469, 8.353, 24.475], [3.373, 8.322, 20.405], [4.969, 8.351, 24.472], [8.472, 3.1, 24.477], [4.969, 4.468, 23.004], [6.721, 5.587, 22.713], [8.47, 4.475, 23.007], [2.914, 2.926, 15.992], [5.6, 8.889, 18.593], [9.142, 0.884, 17.704], [1.472, 8.351, 24.473], [4.971, 9.722, 23.001], [3.581, 0.173, 16.467], [9.843, 9.364, 17.214], [1.472, 5.91, 24.53], [10.288, 9.701, 19.276], [6.715, 3.061, 22.526], [8.772, 1.764, 20.413], [1.643, 4.217, 14.107], [3.142, 9.639, 18.776], [6.263, 0.975, 15.438], [7.579, 8.445, 14.242], [3.284, 7.155, 17.885], [2.969, 4.689, 19.004], [4.856, 5.528, 19.065], [7.844, 2.019, 15.418], [4.122, 6.643, 16.113], [6.441, 4.205, 14.663], [6.745, 8.185, 17.283], [4.948, 5.086, 17.163], [2.515, 8.873, 17.04], [7.483, 3.663, 18.522], [9.544, 6.778, 14.204], [5.752, 7.408, 16.017], [2.128, 1.141, 15.898], [8.383, 0.19, 19.439], [1.532, 0.145, 19.375], [8.408, 7.034, 20.638], [0.521, 2.632, 16.112], [1.39, 5.153, 16.595]]}, "structure_after_r2SCAN": {"cell_angstrom": [10.5, 10.5, 30.0], "elements": "O O Si O Si Si Si O O O O Si O O O O O O O Si O Si O Si O Si Si O O Si O Si O O O O O Si O O Si O Si Si O O Si O O O O Si Si O O O Si O Si O O O O O O O O Si O Si Si O Hf O O Hf O Hf O O Hf O Hf O O O O O Hf Hf O O Hf O O O O Hf O O Hf O O O O O O O Hf Hf O O O O Hf O Hf O Hf Hf O O Hf Hf Hf O O Hf O O Hf O Hf O O O O Hf O Hf O O O O O O Ti O O O Mg O Ti O Ti O Ti O O O Ti Ti Mg O O O", "tags": "0111000110110110100101010110110110111100010001011111101100011000100111012211111112222121122112112121121111221221212222211222112122222111221121211111111111111111111111", "positions_angstrom": [[1.367, 3.552, 9.495], [1.35, 6.922, 13.065], [6.724, 5.103, 10.04], [5.71, 1.688, 14.012], [2.68, 0.043, 7.7], [1.785, 3.06, 7.999], [7.221, 2.867, 6.384], [3.985, 5.775, 15.152], [9.117, 10.614, 11.159], [1.906, 1.447, 7.932], [7.222, 8.799, 11.773], [4.735, 6.784, 11.851], [5.672, 4.278, 9.087], [1.262, 10.958, 17.094], [5.668, 7.202, 13.114], [3.459, 10.0, 9.046], [2.094, 1.169, 14.223], [0.466, 3.497, 7.074], [2.461, 7.602, 9.026], [1.727, 4.333, 15.785], [6.526, 1.433, 5.983], [2.151, 5.537, 12.916], [8.234, 2.994, 7.736], [7.547, 10.176, 10.984], [9.153, 5.465, 7.006], [6.475, 8.583, 13.193], [8.048, 3.955, 14.936], [6.089, 9.77, 7.217], [6.465, 0.766, 11.582], [5.322, 0.704, 12.77], [8.081, 5.749, 9.325], [10.482, 9.705, 11.259], [1.72, 2.355, 11.847], [5.876, 3.805, 6.597], [9.799, 9.847, 15.324], [9.993, 8.409, 12.066], [5.724, 6.148, 10.754], [0.981, 3.512, 11.036], [10.291, 7.312, 8.319], [7.688, 7.738, 7.795], [4.943, 3.433, 7.908], [8.891, 4.781, 16.037], [8.811, 6.591, 8.127], [9.366, 3.856, 6.854], [3.839, 0.305, 6.553], [3.944, 8.065, 11.156], [5.399, 0.698, 6.949], [1.501, 4.899, 11.601], [9.426, 5.889, 12.168], [3.214, 8.601, 15.727], [1.012, 8.482, 17.48], [10.246, 7.078, 12.908], [8.84, 4.377, 12.001], [5.242, 8.067, 9.007], [7.41, 4.263, 11.25], [9.88, 3.444, 11.196], [3.756, 8.474, 9.578], [8.5, 3.417, 5.465], [6.584, 8.789, 8.384], [3.806, 0.902, 12.23], [3.688, 5.736, 12.486], [1.533, 9.385, 7.404], [3.312, 3.668, 7.697], [7.314, 9.8, 9.433], [6.616, 10.479, 16.564], [0.505, 9.265, 9.797], [5.182, 1.82, 8.139], [8.957, 8.487, 15.102], [8.705, 3.79, 13.495], [2.221, 1.034, 12.595], [1.046, 8.33, 8.583], [1.236, 10.371, 12.047], [8.634, 10.288, 23.205], [5.136, 1.224, 24.732], [5.587, 2.419, 16.92], [9.4, 3.376, 17.363], [5.022, 7.51, 20.664], [1.658, 6.552, 18.536], [8.45, 10.124, 21.094], [5.157, 10.064, 21.132], [10.521, 3.634, 20.648], [10.381, 6.156, 22.923], [1.629, 5.037, 23.209], [3.384, 0.9, 22.92], [3.382, 6.147, 22.914], [5.366, 9.731, 13.431], [10.384, 0.905, 22.912], [4.108, 2.255, 19.441], [8.576, 6.106, 19.414], [6.884, 7.623, 24.305], [1.632, 1.222, 24.733], [8.624, 8.167, 16.682], [5.006, 0.888, 18.385], [1.629, 3.664, 24.683], [6.943, 7.179, 18.845], [10.245, 4.54, 18.823], [5.128, 3.666, 24.687], [4.945, 4.296, 16.072], [3.381, 3.622, 22.727], [8.208, 9.64, 18.591], [7.062, 3.373, 20.444], [8.631, 6.476, 24.739], [10.241, 7.12, 19.111], [1.537, 4.841, 21.17], [6.786, 1.536, 19.484], [1.534, 2.498, 20.126], [10.382, 8.879, 22.726], [6.882, 8.877, 22.722], [6.723, 8.675, 20.549], [10.383, 7.626, 24.311], [5.133, 6.474, 24.728], [1.82, 7.661, 20.332], [10.384, 3.629, 22.725], [8.591, 4.839, 21.049], [3.384, 7.621, 24.302], [3.383, 8.873, 22.718], [10.384, 2.372, 24.307], [6.884, 0.904, 22.915], [6.884, 2.37, 24.31], [3.255, 3.733, 20.486], [1.724, 10.027, 21.17], [8.634, 1.222, 24.733], [1.633, 10.287, 23.204], [3.383, 2.37, 24.311], [10.472, 8.602, 20.632], [5.287, 4.479, 20.779], [8.632, 8.918, 24.678], [3.499, 8.879, 20.616], [5.132, 8.915, 24.676], [8.635, 3.664, 24.68], [5.132, 5.032, 23.208], [6.884, 6.152, 22.917], [8.633, 5.039, 23.21], [3.066, 3.352, 16.054], [5.741, 9.451, 18.762], [9.321, 1.433, 17.922], [1.635, 8.916, 24.677], [5.134, 10.286, 23.204], [3.699, 0.663, 16.642], [9.936, 9.847, 17.349], [1.635, 6.475, 24.734], [10.454, 10.204, 19.413], [6.878, 3.625, 22.73], [8.934, 2.305, 20.61], [1.731, 4.596, 14.187], [3.251, 10.165, 18.954], [6.524, 1.477, 15.666], [7.583, 8.736, 14.333], [3.375, 7.652, 18.06], [3.092, 5.217, 19.212], [4.976, 6.069, 19.316], [8.144, 2.447, 15.682], [4.208, 7.118, 16.314], [6.506, 4.342, 14.886], [6.859, 8.659, 17.472], [5.084, 5.602, 17.434], [2.618, 9.354, 17.211], [7.656, 4.215, 18.736], [9.696, 7.246, 14.413], [5.836, 7.872, 16.23], [2.258, 1.549, 15.974], [8.542, 0.746, 19.606], [1.658, 0.687, 19.568], [8.535, 7.575, 20.846], [0.675, 3.135, 16.266], [1.628, 5.611, 16.733]]}, "run_times": ["melt and quench of 2 cells with the learned potential PET-MAD, 64 runs (166 atoms): 2,293 to 5,733 s each on 4 vCPUs (AMD EPYC, Intel Xeon).", "r²SCAN relaxation, 127 runs (166 atoms): 90 to 1,188 s each on 16 vCPUs (AMD EPYC, Intel Xeon).", "HSE06 single point, 4 runs (166 atoms): 429 to 590 s each on 16 vCPUs (AMD EPYC)."]}